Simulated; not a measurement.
{"material": "amorphous B₆₀Si₄₀ at 2.282 g/cm³", "nominal_atomic_percent": {"B": 60.0, "Si": 40.0}, "how_its_cells_were_made": "Learned potentials (NEPs) cooled 6 melts of about 100 atoms (starting temperature 2100 to 2400 K) at 4.6 to 21 K/ps, at the stated density. Of several coolings of each, the amorphous one of lowest energy was annealed by the learned potential PET-MAD. The amorphous ones were 6 from NEP89. VASP, in r²SCAN+rVV10 without spin, then relaxed each glass's atoms at 0 K. Springs hindered gas molecules from forming while it was hot. The density is an input. So fast a quench leaves far more dangling bonds than a real film has, and the composition may really crystallise or unmix.", "cell": "Number 2 of 6. One cell's values scatter about the glass's.", "atoms_in_the_cell": {"B": 60, "Si": 40}, "structure": {"method": "A learned potential's quench, last relaxed in r²SCAN+rVV10 by our DFT code.", "cubic_cell_side_angstrom": 10.884, "positions_angstrom": {"B": [[6.43, 3.0, 2.68], [5.01, 10.67, 1.79], [9.26, 7.12, 6.6], [0.53, 0.97, 9.17], [9.36, 6.9, 3.12], [10.64, 0.65, 0.27], [6.25, 10.18, 2.92], [6.37, 5.7, 8.16], [1.0, 9.44, 9.29], [4.99, 2.28, 3.55], [6.51, 2.26, 1.12], [0.05, 7.08, 4.03], [8.01, 7.52, 4.03], [4.7, 5.23, 0.44], [6.82, 8.3, 10.5], [8.29, 5.72, 3.97], [9.59, 8.38, 4.08], [9.6, 9.98, 10.68], [5.0, 7.58, 4.0], [3.28, 7.93, 4.34], [9.46, 4.65, 4.91], [10.14, 10.31, 8.96], [4.92, 5.16, 5.64], [1.21, 10.83, 1.18], [7.75, 0.25, 3.1], [7.77, 1.73, 2.19], [7.56, 6.72, 0.17], [4.91, 2.71, 1.79], [4.5, 8.1, 5.58], [6.32, 7.54, 1.09], [0.05, 6.57, 6.23], [4.12, 1.26, 2.35], [6.5, 5.57, 6.44], [5.14, 1.23, 0.85], [1.1, 9.03, 1.28], [8.53, 8.27, 5.57], [1.1, 8.31, 10.53], [10.38, 8.18, 5.64], [0.76, 10.52, 8.04], [3.86, 3.86, 1.07], [2.1, 9.91, 10.83], [6.75, 0.35, 1.46], [1.5, 0.94, 10.63], [10.51, 10.08, 1.39], [4.69, 6.82, 1.13], [10.16, 5.43, 3.55], [6.3, 5.8, 1.07], [0.25, 5.44, 4.99], [3.92, 6.93, 2.79], [2.04, 10.8, 9.1], [4.07, 6.62, 10.37], [8.0, 5.07, 5.7], [7.65, 6.7, 5.57], [10.44, 8.51, 0.53], [6.73, 10.82, 4.5], [5.06, 8.02, 10.77], [5.57, 6.67, 5.41], [10.43, 8.6, 9.66], [9.59, 1.73, 6.64], [5.03, 5.71, 3.85]], "Si": [[9.46, 2.25, 1.07], [1.81, 3.74, 7.36], [4.98, 1.34, 9.62], [6.71, 4.97, 2.86], [4.1, 9.71, 0.21], [1.72, 7.79, 2.98], [0.68, 9.94, 6.09], [1.77, 4.03, 5.02], [0.77, 4.71, 0.08], [1.59, 6.13, 7.65], [10.75, 2.59, 8.05], [3.31, 5.02, 2.59], [10.71, 3.95, 2.19], [2.19, 0.73, 2.72], [7.6, 5.19, 9.7], [4.73, 0.21, 4.05], [10.0, 4.6, 9.25], [10.47, 0.86, 4.97], [7.15, 1.94, 4.21], [3.29, 6.51, 5.98], [8.62, 3.06, 5.64], [5.24, 9.12, 7.15], [3.97, 10.46, 8.64], [7.58, 10.18, 10.77], [9.99, 6.86, 8.42], [8.68, 0.25, 7.63], [2.37, 2.93, 10.84], [4.88, 4.99, 9.25], [7.26, 1.08, 9.24], [9.2, 7.13, 1.18], [4.11, 3.79, 4.6], [5.84, 7.53, 8.87], [7.72, 2.96, 10.54], [9.57, 10.25, 3.24], [2.07, 6.59, 10.0], [6.52, 8.26, 2.95], [2.6, 9.99, 4.54], [3.55, 3.14, 8.84], [0.88, 2.36, 3.69], [7.34, 9.85, 6.18]]}}, "density": {"method": "It's an input.", "g_per_cm3": 2.28}, "pressure": {"method": "The static pressure at that density, in r²SCAN+rVV10 by our DFT code.", "known_error": "It was within 1.5 GPa of VASP's in 19 films. It depends on the quench, and isn't a prediction of a deposited film's stress.", "gpa": -3.5}, "thermal_conductivity": {"method": "Calculated by the harmonic theory of Allen and Feldman, in r²SCAN+rVV10 without spin, by our plane-wave PAW DFT code. That relaxed the cell's atoms again at its volume, to 0.003 eV/Å, and found its force constants by perturbation theory, at 500 eV and the k-point (¼, ¼, ¼). They were interpolated to 4×4×4 wavevectors. The long-ranged forces of the Born charges are left out in this cell, where the filled and empty levels at that k-point, which may be a defect's, lie within 0.5 eV, and the levels there are smeared by 0.05 eV. A mode's diffusivity sums its couplings to the others by the heat flux, and we gave that sum's delta function a Gaussian's standard deviation of 1.5 meV, which is four spacings of the lower half of the modes. The modes have Bose–Einstein statistics, and the structure is frozen at every temperature. Anharmonicity, the long free paths of sound waves, any electrons' heat and a film's interfaces are left out.", "known_error": "It failed its check, and can read far too low. For 17 films of silicon nitride, silicon and carbon at room temperature, it gave a median 0.7 of the measured value, and 0.4 to 1.0 for eight in ten. It told them apart no better than one constant does. Hydrogenated silicon came out at a third of the measured value, and a bulk diamond-like carbon at under a tenth. Three carbon films read 0.8 to 1.5 at room temperature, and 0.4 to 0.9 at 100 K.", "cautions": ["Some of these results are doubtful; see the notes after them."], "at_300_k_w_per_m_k": 0.838, "along_x_y_and_z_at_300_k_w_per_m_k": [0.874, 0.845, 0.794], "by_temperature_w_per_m_k": {"100 K": 0.414, "150 K": 0.599, "200 K": 0.716, "250 K": 0.79, "300 K": 0.838, "400 K": 0.893, "500 K": 0.922, "600 K": 0.939}, "notes_on_the_results": {"cautions": ["In this cell, halving or doubling the Gaussian changes the value at 100 K by 17%."]}}, "run_times": ["r²SCAN+rVV10 relaxation, perturbation theory and Allen–Feldman sums in our DFT code (100 atoms): 422 s on 16 vCPUs (AMD EPYC)."]}